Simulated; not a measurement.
{"formula": "Sc4Cu3Ga16", "space_group": "P4/mmm", "property": "relaxed structure and formation energy", "method": {"name": "r²SCAN", "program": "dft", "known_error": "On alloys and other crystals with few anions or none in our tests, it missed measured formation enthalpies by 0.05 eV per atom and volumes by 1.5% on average. Its competing phases and elements may have used any of our builds. Put on one zero, their energies agreed within 0.13 meV per atom in nine of ten, but about one magnetic run in fifty ended in another state."}, "notes": ["A learned potential took the relaxation's first steps, and DFT finished it. No distortion of lower symmetry was looked for, except any that an order of spins or orbitals brings, so the crystal may be unstable against one.", "The hull is built from a list of measured and predicted phases of these elements, in the same method. Most of those were relaxed by a learned potential and then loosely by DFT, which in a few left the potential's cell as it was.", "In our tests the cohesive energies of 22 transition metals missed by 0.4 eV per atom on average, and a compound carries its elements' errors in proportion.", "The states at the Fermi level are averaged over about 0.1 eV.", "A label such as Cu1 counts that element's sites, in the structure's order.", "The formation energy is relative to hcp Sc (ferromagnetic in r²SCAN, unlike the real metal; the moments lower that metal by about 40 meV per Sc atom), fcc Cu and α-Ga.", "Our list of phases has no other structure of this formula, so none was compared."], "structure": {"cell": {"a": 6.016, "c": 10.588}, "sites": [["Sc", "4i", 0, 0.5, 0.1886], ["Cu", "1a", 0, 0, 0], ["Cu", "2e", 0, 0.5, 0.5], ["Ga", "2g", 0, 0, 0.2298], ["Ga", "2h", 0.5, 0.5, 0.1993], ["Ga", "4j", 0.2841, 0.2841, 0], ["Ga", "8r", 0.2574, 0.2574, 0.3751]], "relaxed_in": "r²SCAN", "before_relaxation": {"source": "a calculated one from the Alexandria database", "space_group": "P4/mmm", "cell": {"a": 6.103, "c": 10.668}, "sites": [["Sc", "4i", 0, 0.5, 0.189], ["Cu", "1a", 0, 0, 0], ["Cu", "2e", 0, 0.5, 0.5], ["Ga", "2g", 0, 0, 0.2288], ["Ga", "2h", 0.5, 0.5, 0.1986], ["Ga", "4j", 0.2836, 0.2836, 0], ["Ga", "8r", 0.2574, 0.2574, 0.3744]]}}, "values": {"formation_energy_eV_per_atom": -0.346, "energy_above_hull_meV_per_atom": 47, "cohesive_energy_eV_per_atom": 3.53, "band_gap_eV": 0.0, "states_at_fermi_level_per_eV_per_atom": 0.37, "unenhanced_sommerfeld_coefficient_mJ_per_K2_per_mol_of_atoms": 0.87, "density_g_per_cm3": 6.44, "volume_Å3_per_atom": 16.66, "magnetic_order": "none", "dimensions_of_bonding": 3, "is_polar": false, "nearest_neighbours_Å": {"Cu–Ga": 2.42, "Ga–Ga": 2.6, "Sc–Ga": 2.9}, "neighbours": {"Sc": "12 Ga at 2.90 to 3.04 Å and 1 Cu at 3.30 Å", "Cu1": "6 Ga (4 at 2.42 and 2 at 2.43 Å) [octahedron]", "Cu2": "8 Ga at 2.51 Å and 2 Sc at 3.30 Å", "Ga1 and Ga3": "1 Cu at 2.42 to 2.43 Å, 4 Ga at 2.60 to 2.80 Å and 4 Sc at 2.93 to 3.04 Å", "Ga2": "8 Ga (4 at 2.78 and 4 at 2.80 Å) and 4 Sc at 3.01 Å [cuboctahedron]", "Ga4": "2 Cu at 2.51 Å, 7 Ga at 2.65 to 3.10 Å and 2 Sc at 2.90 Å"}, "shortest_distances_of_other_pairs_Å": {"Sc–Sc": 3.99}, "lowest_mixture_of_other_formulas": [{"formula": "ScGa3", "space_group": "Pm-3m", "share_of_atoms": 0.657, "formation_energy_eV_per_atom": -0.513, "structure_is_from": "the Materials Project"}, {"formula": "CuGa2", "space_group": "Fm-3m", "share_of_atoms": 0.217, "formation_energy_eV_per_atom": -0.099, "structure_is_by_analogy": true}, {"formula": "ScCu6Ga6", "space_group": "Immm", "share_of_atoms": 0.126, "formation_energy_eV_per_atom": -0.277, "structure_is_from": "Alexandria"}], "energy_above_that_mixture_meV_per_atom": 47}, "notes_on_the_results": {"notes": ["The CuGa₂ in the mixture lies 21 meV per atom below a measured form, which is in space group P4/mmm (COD 1524302).", "No lower state came from starting with parallel or opposed spins."]}, "run_times": {"relaxation_and_ground_state": ["The learned potential PET-MAD, first guess at the structure, which DFT may not use (23 atoms): 13 s on 4 vCPUs (Intel Xeon).", "r²SCAN single point, 3 runs (23 atoms): from 19 s (100 k-points, light settings) to 29 s (36 k-points, spin-polarised) on 4 vCPUs (Intel Xeon), summing to 68 s.", "r²SCAN single point, 9 runs: from 9 s (23 atoms, 96 k-points, spin-polarised, light settings) to 70 s (46 atoms, 48 k-points, spin-polarised, light settings) on 16 vCPUs (Intel Xeon), summing to 3.6 min.", "r²SCAN relaxation (23 atoms, 100 k-points, 5 steps): 21 s on 16 vCPUs (Intel Xeon).", "r²SCAN single point with band energies (23 atoms, 128 k-points, bands at 65 k-points): 30 s on 16 vCPUs (Intel Xeon).", "Together these used 77 vCPU-minutes."]}}